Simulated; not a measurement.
{"formula": "KCrF6", "space_group": "R-3", "property": "phonon spectrum", "method": {"name": "harmonic phonons by finite displacements in r²SCAN+U", "program": "Our DFT code for the forces and phonopy 4.13 for the interpolation, with our own scripts for the force constants and sums", "known_error": "In our tests of r²SCAN, 11 of 136 crystals with a measured structure had an imaginary mode, and in 7 crystals whose lowest mode was at 20i to 73i cm⁻¹, VASP's lay within 9 cm⁻¹ of it."}, "notes": ["The force constants are from frozen waves at 4 distinct wavevectors, on a superlattice that is at least 9 Å across.", "The LO–TO splitting is from Born charges and ε∞ found by perturbation theory in our DFT code with PBEsol+U, on the crystal as relaxed in PBEsol+U, with a U of 2.8 eV on Cr, so the longitudinal modes and the highest frequency are less sure than the rest.", "The optical frequencies at Γ are without the shift of the longitudinal modes.", "The zone's boundary is listed only where a wave doubles the cell.", "The dispersion's lines are in the reciprocal axes of the conventional cell, and run from Γ up to the wave that doubles the primitive cell. A point with * is interpolated, which is least sure for the lowest branches, and can make a real mode imaginary. At ζ = 0 the longitudinal modes have their shift for that direction. On a superlattice under 10 Å across, a low mode with * can be off by half or more, as one was in our test of HfVGe.", "A negative frequency is an imaginary one.", "Wavevectors q are in the reciprocal axes of the conventional cell. After ≡ comes the shortest equivalent one.", "The remaining notes are on the crystal's structure and ground state.", "In our tests on five chlorides and bromides, the gap in r²SCAN with a U was up to 1.5 eV too narrow. We have tested no fluoride, whose gap may be several eV too narrow.", "r²SCAN+U can choose the wrong magnetic order, or give one to a crystal that really has none."], "caution": "Some of these results are doubtful; see the notes after them.", "structure": {"cell": {"a": 7.3, "c": 7.15}, "sites": [["K", "3a", 0, 0, 0], ["Cr", "3b", 0, 0, 0.5], ["F", "18f", 0.0704, 0.2232, 0.6431]], "relaxed_in": "r²SCAN+U (U = 1 eV on Cr)", "starting_structure": "a calculated one from the Materials Project"}, "values": {"has_imaginary_modes": true, "most_imaginary_frequency_cm-1": -161, "most_imaginary_at": "q = (1/2, 0, 1/2)", "highest_frequency_cm-1": 751, "optical_frequencies_at_gamma_cm-1": [-106, -106, 56, 102, 102, 114, 145, 145, 185, 203, 203, 316, 316, 330, 346, 369, 369, 655, 658, 662, 662], "highest_longitudinal_frequency_at_gamma_cm-1": 746, "frequencies_at_zone_boundary_cm-1": {"q = (1/2, 0, 1/2)": [-161, -56, 48, 62, 67, 89, 89, 105, 114, 154, 171, 200, 208, 246, 316, 324, 331, 351, 375, 398, 651, 656, 662, 751], "q = (0, 0, 3/2) ≡ (0, 1, 1/2)": [-50, -50, 68, 84, 84, 94, 94, 114, 119, 146, 202, 202, 278, 278, 328, 328, 335, 357, 474, 474, 654, 675, 675, 683], "q = (0, 1/2, 1)": [-37, 49, 61, 63, 68, 95, 100, 115, 117, 159, 198, 209, 212, 258, 318, 331, 334, 351, 402, 449, 646, 655, 695, 719]}, "dispersion_cm-1": {"(ζ, 0, 0)": {"ζ = 0": [-106, -106, 0, 0, 0, 56, 102, 114, 136, 145, 145, 185, 203, 208, 316, 327, 330, 346, 369, 369, 655, 658, 662, 741], "ζ = 1/8*": [-107, -102, -7, 27, 32, 60, 103, 113, 133, 151, 152, 184, 203, 208, 316, 327, 330, 345, 370, 372, 657, 658, 661, 741], "ζ = 3/8*": [-91, -83, 13, 52, 73, 81, 106, 112, 118, 172, 189, 193, 207, 211, 318, 330, 333, 347, 384, 390, 656, 658, 669, 734], "ζ = 3/4*": [-74, -40, 64, 71, 84, 95, 101, 107, 122, 161, 197, 204, 229, 242, 324, 331, 333, 354, 413, 423, 655, 666, 691, 715], "ζ = 9/8*": [-66, -63, 74, 80, 83, 98, 99, 105, 124, 161, 197, 202, 234, 245, 326, 329, 334, 356, 416, 428, 655, 674, 699, 706], "ζ = 3/2": [-37, 49, 61, 63, 68, 95, 100, 115, 117, 159, 198, 209, 212, 258, 318, 331, 334, 351, 402, 449, 646, 655, 695, 719]}, "(ζ, ζ, 0)": {"ζ = 0": [-106, -106, 0, 0, 0, 56, 102, 114, 136, 145, 145, 185, 203, 208, 316, 327, 330, 346, 369, 369, 655, 658, 662, 741], "ζ = 1/8*": [-111, -87, 6, 36, 51, 67, 104, 111, 129, 161, 165, 183, 204, 208, 317, 328, 331, 345, 373, 378, 657, 658, 663, 739], "ζ = 1/6*": [-110, -74, 11, 42, 63, 73, 104, 110, 125, 168, 178, 184, 204, 210, 317, 329, 331, 346, 376, 384, 656, 657, 666, 737], "ζ = 1/4*": [-99, -42, 25, 52, 79, 85, 101, 110, 116, 170, 192, 201, 206, 220, 318, 330, 333, 347, 384, 402, 653, 656, 676, 731], "ζ = 1/3*": [-77, 21, 42, 59, 90, 91, 98, 106, 114, 165, 197, 206, 209, 241, 318, 331, 334, 349, 393, 423, 649, 655, 685, 725], "ζ = 1/2": [-37, 49, 61, 63, 68, 95, 100, 115, 117, 159, 198, 209, 212, 258, 318, 331, 334, 351, 402, 449, 646, 655, 695, 719]}, "(0, 0, ζ)": {"ζ = 0": [-106, -106, 0, 0, 0, 56, 102, 102, 145, 145, 156, 188, 203, 203, 316, 316, 330, 354, 369, 369, 658, 662, 662, 746], "ζ = 3/8*": [-122, -122, 27, 27, 58, 67, 99, 99, 143, 153, 153, 183, 204, 204, 315, 315, 330, 355, 372, 372, 658, 671, 671, 738], "ζ = 3/4*": [-92, -92, 73, 73, 76, 99, 99, 101, 121, 171, 184, 184, 210, 210, 322, 322, 332, 356, 390, 390, 655, 686, 686, 722], "ζ = 9/8*": [-61, -61, 75, 87, 87, 95, 95, 104, 123, 156, 200, 200, 257, 257, 329, 329, 334, 357, 441, 441, 655, 684, 684, 698], "ζ = 3/2": [-50, -50, 68, 84, 84, 94, 94, 114, 119, 146, 202, 202, 278, 278, 328, 328, 335, 357, 474, 474, 654, 675, 675, 683]}}, "density_of_states": {"bin_width_cm-1": 40, "percent_of_modes": [1, 11, 16, 2, 7, 9, 3, 3, 14, 4, 3, 1, 0, 0, 0, 0, 10, 4, 2], "percent_imaginary": 8.0}, "mean_frequency_cm-1": null, "zero_point_energy_meV_per_atom": null, "vibrational_entropy_J_per_K_mol_atoms": null, "isochoric_heat_capacity_J_per_K_mol_atoms": null}, "ground_state": {"method": "r²SCAN+U", "program": "our DFT code", "energy_above_hull_meV_per_atom": 0, "magnetic_order": "ferromagnetic", "kind_of_order_is_decided_in_this_method": false}, "notes_on_the_results": {"notes": ["There are imaginary modes at 4 of the 4 wavevectors that were calculated. The lowest calculated mode is 161i cm⁻¹ at q = (1/2, 0, 1/2). It has 87% of its kinetic energy on F and 13% on K, and moves the atoms mostly along c. F moves furthest. So the crystal would distort at 0 K, unless zero-point motion prevents it. Heat can make such a structure stable, which harmonic phonons can't show.", "The sums over the modes don't count as values, since they need every mode to be real. With every imaginary mode, which is 8.0% of all, taken as a real one of the same size, the sums over the zone give a mean frequency of 276 cm⁻¹, a zero-point energy of 51.3 meV per atom, and at 298 K an entropy of 28.5 and a heat capacity of 20.7 J/(K·mol of atoms). The lowest gap in the spectrum runs from 278 to 315 cm⁻¹.", "The forces are those of its calculated ferromagnetic order at 0 K.", "The remaining notes are on the crystal's structure and ground state.", "The magnetic order is undecided, since the lowest states are too close to rank with confidence."]}, "run_times": {"this_property": ["Our DFT code, r²SCAN+U single point, 43 runs (spin-polarised): from 27 s (8 atoms, 576 k-points) to 2.1 min (16 atoms, 288 k-points) on 16 vCPUs (AMD EPYC), summing to 52 min.", "Our DFT code, PBEsol+U single point, 5 runs (8 atoms, spin-polarised): from 5 s (100 k-points) to 13 s (432 k-points) on 4 vCPUs (AMD EPYC), summing to 39 s.", "Our DFT code, PBEsol+U search for the lowest filling of the orbitals, 2 runs (8 atoms, 3×3×3 k-mesh, spin-polarised, light settings): 3 to 23 s each on 4 vCPUs (AMD EPYC).", "Our DFT code, PBEsol+U relaxation, 2 runs (8 atoms, 160 k-points, spin-polarised): 8 s (2 steps) and 18 s (8 steps) on 4 vCPUs (AMD EPYC).", "Our DFT code, PBEsol+U relaxation (8 atoms, 320 k-points, spin-polarised, 2 steps): 7 s on 16 vCPUs (AMD EPYC).", "Our DFT code, PBEsol+U single point with band energies (8 atoms, 320 k-points, bands at 201 k-points, spin-polarised): 11 s on 16 vCPUs (AMD EPYC).", "Our DFT code, PBEsol+U single point with band energies (8 atoms, 320 k-points, bands at 47 k-points, spin-polarised): 18 s on 4 vCPUs (AMD EPYC).", "Our DFT code, PBEsol+U DFPT permittivity and Born charges with their ground state (8 atoms, 250 k-points, further k-points of its own for the field's response, spin-polarised): 21 s on 16 vCPUs (AMD EPYC).", "phonopy, phonon spectrum and thermal properties from given force constants (8 atoms): 3 s on 4 vCPUs (AMD EPYC).", "phonopy, phonon density of states from given force constants (8 atoms): 2 s on 4 vCPUs (AMD EPYC).", "phonopy, phonon dispersion from given force constants (8 atoms): 2 s on 4 vCPUs (AMD EPYC).", "Together these used 14 vCPU-hours."]}}